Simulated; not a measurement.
{"material": "amorphous SiO₂/largely crystalline HfO₂ with an oxide layer of 50% Ga and 50% Zr", "family": "dipole layers between amorphous silica and largely crystalline hafnia", "design": {"dopant": "Zr", "codopant": "Ga", "share": 50}, "added_cations_1e14_per_cm2": {"Ga": 3.63, "Zr": 3.63}, "method": "Learned potentials made this structure. NEP89 quenched the two films, and PET-MAD relaxed them, and then, with every mass set to 25 u, melted the middle of the stack at 5000 K, held it at 3200 K for 4.5 ps, cooled it to 1400 K in 9 ps and then to 100 K, and relaxed it. r²SCAN at 500 eV (PAW, Γ point, dipole correction) then relaxed it for up to 12 steps, towards 0.12 eV/Å. Atoms tagged 0 stayed where the potentials put them, and those tagged 2 moved as one body. The undoped stacks' and crystalline oxides' values were calculated beforehand in the DFT code, with the same PAW files. A threshold shift is the vacuum step of a blank, which is the same stack with a layer of HfO₂, less this stack's.", "check_against_measurements": "This method missed its check: for six elements, differences between mean shifts were 0.32 V off, where 0.25 was allowed and predicting no change gives 0.44. That supports a large change's direction, and not its size. The other quantities are unchecked. No measured shift was compared for Ga. No measured shift was compared for Zr.", "limits": "There is no silicon channel, gate metal or fixed charge, and the layer was put at the interface by hand. The potentials have no explicit long-range electrostatics. PET-MAD's energies favour large dipoles more than r²SCAN's do, so it probably exaggerates differences between layers. The slab's free faces can set its gap. The melt's height is fixed by an assumed volume for each oxide, which the added thickness mostly repeats.", "note": "This is one small glass. Its step scatters from glass to glass by 0.6 to 1.2 V, depending on the layer, so only the mean of many is a prediction. A state's shares are as the DFT code divides it among the atoms, and another division would give other shares.", "zero_of_the_shifts": "The blank only adds HfO₂ to HfO₂, which should shift nothing, yet its vacuum step lies 0.26 ± 0.05 V from that of the stack with no layer, for an unknown cause. So the zero of these shifts is unsure by about that much, and those from the blank were mostly more negative than the measured ones.", "threshold_shift_of_all_cells_V": {"mean": 0.006, "standard_error": 0.062, "cells": 125, "mean_from_the_stack_with_no_layer": 0.278}, "r2SCAN": {"vacuum_step_hafnia_less_silica_eV": -1.122, "slab_gap_eV": 4.193, "highest_filled_state_shares": {"Si": 0.0, "O": 0.94, "Hf": 0.02, "Zr": 0.02, "Ga": 0.02}, "lowest_empty_state_shares": {"Si": 0.02, "O": 0.5, "Hf": 0.28, "Zr": 0.08, "Ga": 0.12}, "threshold_shift_V": -0.422, "largest_force_left_eV_per_angstrom": 0.067, "dopants": {"Ga": {"effective_coordination_number": 3.83, "oxygen_bond_angstrom": 1.841, "share_of_its_oxygens_on_Si": 0.21, "share_of_its_oxygens_on_Hf": 0.71}, "Zr": {"effective_coordination_number": 5.14, "oxygen_bond_angstrom": 2.057, "share_of_its_oxygens_on_Si": 0.29, "share_of_its_oxygens_on_Hf": 0.67}}, "Si_O_Si_bridges": 44, "oxygens_on_one_Si": 8, "O_O_bonds": 0}, "structure_from_the_learned_potentials": {"cell_angstrom": [10.5, 10.5, 29.0], "elements": "Si O Si Si Si O O O O Si O O Si O O O O O Si O O Si O O Si Si O Si O Si O O O O Si O O Si O Si O O O Si Si O Si Si Si O Si O O O Si O O O O O O O O Si O O O O O Si O O Hf O Hf O O O O O O Hf O O O Hf Hf O Hf O O Hf Hf Hf O O Hf O Hf O O Hf Hf Hf O Hf O O O Hf O O Hf Hf Hf O O O O O O Hf O O Hf O O O O O O O O O O Hf O O Hf Hf O O O O Zr O O O O O Ga O Ga Zr Zr O Ga Ga Zr O O O O O O O", "tags": "0000100111000100000111001101100111011011100001101100001110011011110010002212121222122121222221112111211221222211221221211221112222211111121111111111111111111111111111", "positions_angstrom": [[8.664, 9.329, 6.401], [10.185, 8.838, 6.34], [7.684, 6.596, 6.254], [7.259, 2.282, 8.68], [8.757, 8.557, 11.208], [2.057, 10.131, 6.322], [5.978, 1.662, 7.886], [1.731, 6.742, 11.585], [3.766, 8.256, 12.261], [2.788, 2.36, 9.243], [9.453, 3.037, 5.407], [3.985, 9.291, 7.797], [4.941, 5.082, 6.427], [10.425, 0.292, 9.678], [10.035, 4.465, 7.656], [1.264, 8.725, 8.385], [8.048, 9.364, 7.921], [1.68, 3.224, 8.453], [7.469, 8.053, 8.72], [3.856, 2.868, 12.719], [3.472, 7.471, 9.736], [3.073, 1.534, 12.147], [6.226, 5.941, 5.911], [8.746, 0.332, 5.79], [5.245, 4.364, 9.352], [2.703, 7.897, 11.114], [8.416, 2.32, 7.564], [9.229, 0.838, 10.679], [4.148, 3.181, 9.445], [5.539, 1.998, 6.34], [4.389, 0.881, 6.07], [10.043, 5.82, 12.568], [10.128, 8.296, 10.391], [8.083, 1.724, 9.967], [3.386, 0.126, 7.111], [2.411, 1.792, 10.711], [0.492, 4.954, 10.119], [2.026, 5.938, 6.274], [8.358, 10.1, 11.198], [4.828, 9.449, 11.929], [6.725, 3.72, 9.195], [6.88, 1.986, 5.417], [7.811, 8.13, 5.652], [4.512, 8.522, 9.098], [0.859, 4.606, 8.57], [9.953, 1.439, 11.996], [0.161, 1.379, 13.457], [1.22, 8.806, 6.764], [0.84, 5.404, 11.662], [5.196, 5.055, 10.824], [9.922, 4.499, 6.027], [8.8, 5.603, 5.632], [1.813, 5.718, 7.875], [5.887, 7.891, 8.579], [9.395, 6.871, 13.62], [1.679, 4.295, 12.434], [6.155, 9.118, 12.749], [4.932, 5.23, 8.03], [3.539, 5.602, 5.808], [1.922, 9.313, 10.806], [1.829, 1.422, 13.215], [0.9, 5.006, 5.511], [4.96, 9.544, 10.306], [0.685, 9.344, 9.758], [7.685, 7.794, 10.297], [8.86, 8.172, 12.758], [4.967, 3.49, 6.116], [1.839, 7.519, 6.021], [10.455, 7.57, 14.709], [8.409, 1.913, 5.993], [7.998, 6.759, 7.868], [3.024, 1.074, 8.355], [6.152, 5.331, 22.067], [7.264, 3.581, 21.777], [4.725, 0.234, 19.524], [9.985, 0.079, 21.579], [0.706, 3.093, 17.876], [7.594, 1.832, 23.591], [8.216, 8.404, 15.938], [4.785, 1.829, 23.543], [9.984, 3.574, 21.575], [3.488, 0.078, 23.166], [5.977, 0.185, 17.915], [2.015, 0.078, 21.774], [7.265, 0.083, 21.777], [7.385, 1.8, 17.725], [0.9, 1.828, 22.056], [5.934, 5.382, 20.054], [0.902, 8.828, 22.059], [2.343, 8.83, 23.589], [2.343, 1.831, 23.582], [8.74, 3.579, 23.164], [0.902, 5.327, 22.057], [10.201, 3.602, 19.531], [8.521, 3.105, 16.628], [3.298, 0.301, 16.41], [6.153, 8.833, 22.065], [5.364, 7.577, 17.491], [9.602, 7.057, 19.359], [7.848, 6.966, 18.163], [4.736, 0.081, 21.583], [4.887, 6.975, 19.396], [4.305, 6.159, 16.301], [8.739, 0.081, 23.166], [7.596, 5.33, 23.593], [2.16, 1.448, 17.638], [10.037, 1.83, 23.535], [4.786, 5.33, 23.542], [2.014, 7.078, 21.775], [6.149, 1.832, 22.066], [5.927, 1.825, 19.976], [8.776, 4.989, 19.206], [3.488, 7.078, 23.167], [3.486, 3.578, 23.166], [9.875, 0.115, 19.364], [9.982, 7.078, 21.575], [4.786, 8.828, 23.539], [1.287, 4.972, 15.213], [2.343, 5.328, 23.588], [2.899, 10.255, 18.93], [8.59, 9.003, 19.289], [8.742, 7.079, 23.167], [7.596, 8.835, 23.592], [0.747, 1.679, 19.955], [4.978, 3.686, 19.356], [6.604, 3.585, 18.233], [4.735, 7.079, 21.582], [10.038, 5.327, 23.532], [4.735, 3.579, 21.584], [2.015, 3.58, 21.77], [10.038, 8.824, 23.535], [10.416, 2.809, 14.149], [0.6, 8.753, 19.858], [5.723, 8.88, 19.832], [8.775, 1.859, 19.212], [7.11, 8.838, 17.623], [4.192, 5.22, 18.223], [7.264, 7.082, 21.782], [9.869, 9.464, 16.042], [7.851, 5.072, 17.364], [6.096, 9.496, 15.684], [0.6, 5.415, 19.922], [5.028, 7.061, 14.695], [0.611, 10.421, 17.596], [2.332, 3.574, 14.212], [6.449, 3.736, 13.489], [2.458, 7.161, 16.602], [3.025, 7.469, 19.386], [3.987, 4.365, 15.125], [4.147, 0.37, 12.355], [0.725, 6.54, 16.089], [5.951, 2.0, 15.994], [5.037, 0.38, 16.113], [1.966, 8.568, 18.259], [10.456, 3.526, 16.053], [0.071, 7.792, 17.5], [5.267, 4.006, 12.252], [5.765, 3.65, 15.161], [6.656, 8.018, 14.36], [8.004, 6.398, 14.245], [9.752, 5.388, 16.62], [3.709, 2.199, 18.694], [10.246, 0.163, 14.468], [8.554, 0.073, 17.205], [6.233, 5.137, 16.187], [1.844, 2.421, 15.838]]}, "structure_after_r2SCAN": {"cell_angstrom": [10.5, 10.5, 29.0], "elements": "Si O Si Si Si O O O O Si O O Si O O O O O Si O O Si O O Si Si O Si O Si O O O O Si O O Si O Si O O O Si Si O Si Si Si O Si O O O Si O O O O O O O O Si O O O O O Si O O Hf O Hf O O O O O O Hf O O O Hf Hf O Hf O O Hf Hf Hf O O Hf O Hf O O Hf Hf Hf O Hf O O O Hf O O Hf Hf Hf O O O O O O Hf O O Hf O O O O O O O O O O Hf O O Hf Hf O O O O Zr O O O O O Ga O Ga Zr Zr O Ga Ga Zr O O O O O O O", "tags": "0000100111000100000111001101100111011011100001101100001110011011110010002212121222122121222221112111211221222211221221211221112222211111121111111111111111111111111111", "positions_angstrom": [[8.664, 9.329, 6.401], [10.185, 8.838, 6.34], [7.684, 6.596, 6.254], [7.259, 2.282, 8.68], [8.743, 8.571, 11.198], [2.057, 10.131, 6.322], [5.978, 1.662, 7.886], [1.735, 6.761, 11.576], [3.76, 8.287, 12.244], [2.79, 2.361, 9.24], [9.453, 3.037, 5.407], [3.985, 9.291, 7.797], [4.941, 5.082, 6.427], [10.411, 0.291, 9.639], [10.035, 4.465, 7.656], [1.264, 8.725, 8.385], [8.048, 9.364, 7.921], [1.68, 3.224, 8.453], [7.469, 8.053, 8.72], [3.85, 2.905, 12.687], [3.47, 7.475, 9.735], [3.044, 1.572, 12.14], [6.226, 5.941, 5.911], [8.746, 0.332, 5.79], [5.242, 4.367, 9.348], [2.693, 7.916, 11.105], [8.416, 2.32, 7.564], [9.226, 0.844, 10.649], [4.154, 3.174, 9.445], [5.539, 1.998, 6.34], [4.389, 0.881, 6.07], [10.017, 5.884, 12.53], [10.122, 8.306, 10.397], [8.072, 1.734, 9.963], [3.386, 0.126, 7.111], [2.385, 1.81, 10.701], [0.47, 4.983, 10.1], [2.026, 5.938, 6.274], [8.352, 10.11, 11.162], [4.806, 9.492, 11.912], [6.721, 3.72, 9.188], [6.88, 1.986, 5.417], [7.811, 8.13, 5.652], [4.512, 8.522, 9.098], [0.859, 4.606, 8.57], [9.955, 1.46, 11.945], [0.126, 1.438, 13.421], [1.22, 8.806, 6.764], [0.812, 5.438, 11.639], [5.174, 5.089, 10.798], [9.922, 4.499, 6.027], [8.8, 5.603, 5.632], [1.813, 5.718, 7.875], [5.887, 7.891, 8.579], [9.379, 6.915, 13.607], [1.636, 4.311, 12.395], [6.154, 9.194, 12.7], [4.932, 5.23, 8.03], [3.539, 5.602, 5.808], [1.909, 9.33, 10.796], [1.794, 1.492, 13.196], [0.9, 5.006, 5.511], [4.937, 9.571, 10.287], [0.675, 9.35, 9.749], [7.685, 7.786, 10.292], [8.812, 8.21, 12.753], [4.967, 3.49, 6.116], [1.839, 7.519, 6.021], [10.443, 7.646, 14.662], [8.409, 1.913, 5.993], [7.998, 6.759, 7.868], [3.024, 1.074, 8.355], [6.114, 5.412, 21.964], [7.225, 3.662, 21.673], [4.695, 0.326, 19.419], [9.947, 0.16, 21.476], [0.711, 3.166, 17.783], [7.556, 1.913, 23.487], [8.201, 8.477, 15.914], [4.747, 1.91, 23.439], [9.946, 3.655, 21.472], [3.449, 0.159, 23.062], [5.949, 0.277, 17.823], [1.977, 0.159, 21.67], [7.227, 0.164, 21.674], [7.351, 1.904, 17.734], [0.862, 1.909, 21.953], [5.892, 5.462, 19.955], [0.864, 8.909, 21.955], [2.305, 8.91, 23.485], [2.304, 1.912, 23.479], [8.701, 3.659, 23.06], [0.864, 5.408, 21.954], [10.191, 3.688, 19.428], [8.515, 3.196, 16.639], [3.357, 0.59, 16.197], [6.114, 8.914, 21.962], [5.317, 7.695, 17.396], [9.547, 7.15, 19.297], [7.783, 7.046, 18.134], [4.698, 0.162, 21.479], [4.858, 7.062, 19.304], [4.296, 6.277, 16.214], [8.701, 0.162, 23.062], [7.558, 5.41, 23.49], [2.162, 1.519, 17.502], [9.999, 1.91, 23.432], [4.748, 5.411, 23.438], [1.976, 7.159, 21.672], [6.111, 1.913, 21.963], [5.924, 1.91, 19.851], [8.736, 5.049, 19.144], [3.45, 7.158, 23.064], [3.447, 3.659, 23.062], [9.857, 0.21, 19.262], [9.944, 7.158, 21.472], [4.748, 8.909, 23.435], [1.256, 5.055, 15.134], [2.304, 5.409, 23.484], [2.939, 10.29, 18.683], [8.573, 9.073, 19.249], [8.704, 7.16, 23.063], [7.558, 8.916, 23.489], [0.729, 1.738, 19.852], [4.924, 3.781, 19.261], [6.547, 3.692, 18.148], [4.696, 7.16, 21.479], [9.999, 5.408, 23.429], [4.696, 3.66, 21.48], [1.976, 3.661, 21.667], [10.0, 8.905, 23.431], [10.297, 2.856, 14.096], [0.581, 8.851, 19.777], [5.706, 8.969, 19.725], [8.762, 1.957, 19.181], [7.086, 8.934, 17.582], [4.164, 5.316, 18.119], [7.226, 7.163, 21.679], [9.852, 9.529, 15.995], [7.829, 5.166, 17.312], [6.122, 9.602, 15.597], [0.579, 5.497, 19.817], [5.023, 7.164, 14.602], [0.62, 10.486, 17.48], [2.338, 3.658, 14.172], [6.457, 3.832, 13.446], [2.423, 7.254, 16.531], [2.995, 7.517, 19.321], [3.994, 4.461, 15.043], [4.103, 0.396, 12.348], [0.701, 6.605, 16.037], [6.024, 2.123, 15.93], [5.099, 0.52, 15.98], [1.929, 8.599, 18.195], [10.414, 3.609, 15.976], [0.03, 7.864, 17.442], [5.252, 4.049, 12.23], [5.788, 3.767, 15.121], [6.672, 8.096, 14.31], [8.003, 6.44, 14.26], [9.733, 5.477, 16.57], [3.668, 2.262, 18.637], [10.223, 0.205, 14.408], [8.56, 0.15, 17.22], [6.21, 5.266, 16.132], [1.76, 2.514, 15.726]]}, "run_times": ["melt and quench of 2 cells with the learned potential PET-MAD, 64 runs (166 atoms): 2,154 to 4,766 s each on 4 vCPUs (AMD EPYC, Intel Xeon).", "r²SCAN relaxation, 128 runs (166 atoms): 99 to 749 s each on 16 vCPUs (AMD EPYC, Intel Xeon).", "HSE06 single point, 4 runs (166 atoms): 464 to 892 s each on 16 vCPUs (AMD EPYC, Intel Xeon)."]}